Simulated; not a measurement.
{"formula": "WMoS4", "space_group": "Cmm2", "property": "surface energy and band edges", "of": {"face": "(0 1 0)", "termination": "2 S, with WMo at 1.56 Å beneath it as cut"}, "method": {"name": "r²SCAN+rVV10 on a slab, with HSE06 for the band edges that are marked so", "program": "dft", "known_error": "In our tests on ten faces, ionisation energies were on average 0.4 eV off in HSE06 and 0.8 in r²SCAN, and up to 1.1 and 1.7 too low (MgO), and seven faces' affinities 0.3 and 0.4 eV off on average, and up to 0.9 and 1.2; the surface energy is untested."}, "notes": ["Layers, chains or molecules can stay where the learned potential left them, with forces under the limit, so the outer atoms' moves are unsure.", "The cut breaks no bond between nearest neighbours.", "The slab is bare and stoichiometric. A learned potential (PET-OMat) chose its cut and starting positions, from which r²SCAN+rVV10 relaxed it, with its middle held. A reconstruction may have been missed.", "The values leave out spin–orbit coupling."], "caution": "The crystal's structure or ground state is in some doubt; see the notes after the results.", "structure": {"cell": {"a": 3.179, "b": 12.644, "c": 5.488}, "sites": [["W", "2a", 0, 0, 0], ["Mo", "2b", 0, 0.5, 0.4978], ["S", "4e", 0, 0.1233, 0.3318], ["S", "4e", 0, 0.3769, 0.833]], "relaxed_in": "r²SCAN+rVV10", "starting_structure": "a calculated one from the Open Quantum Materials Database", "slab": {"atoms": 18, "thickness_A": 19.0, "surface_cell": {"a": 3.18, "b": 5.49, "gamma": 90.0}}}, "values": {"surface_energy_J_per_m2": 0.18, "cleavage_energy_meV_per_A2": 22.4, "ionisation_energy_eV": 5.43, "electron_affinity_eV": 4.36, "ionisation_energy_hse06_eV": 5.64, "electron_affinity_hse06_eV": 4.11, "gap_at_face_eV": 1.07, "tensile_surface_stress_averaged_over_directions_N_per_m": 0.0, "outer_atoms_move_out_from_slab_middle_A": {"S": 0.0}}, "ground_state": {"method": "r²SCAN+rVV10", "program": "dft", "energy_above_hull_meV_per_atom": 3, "magnetic_order": "none"}, "notes_on_the_results": {"notes": ["The remaining notes are on the crystal's structure and ground state.", "At its size, the gap in r²SCAN+rVV10 is typically 20 to 40% too narrow, by our tests, and can be under half the real one."]}, "run_times": {"this_property": ["The learned potential PET-OMat, first guess at the structure, which DFT may not use (6 atoms): 8 s on 4 vCPUs (Intel Xeon).", "The learned potential PET-OMat, screening and relaxations of candidate slabs (at most 128 atoms, 13 faces): 3.1 min on 16 vCPUs (AMD EPYC).", "r²SCAN+rVV10 relaxation in a fixed cell (12 atoms, 18 k-points, cell with vacuum, 2 steps): 13 s on 4 vCPUs (AMD EPYC).", "r²SCAN+rVV10 relaxation in a fixed cell (18 atoms, 18 k-points, cell with vacuum, 2 steps): 8 s on 16 vCPUs (AMD EPYC).", "r²SCAN+rVV10 single point, 4 runs: from 8 s (6 atoms, 112 k-points) to 26 s (18 atoms, 28 k-points, cell with vacuum) on 4 vCPUs (AMD EPYC), summing to 58 s.", "r²SCAN+rVV10 single point with band energies (18 atoms, 28 k-points, bands at 37 k-points, cell with vacuum): 17 s on 16 vCPUs (AMD EPYC).", "r²SCAN+rVV10 single point with band energies, 2 runs (6 atoms, bands at 1 k-point): 6 s (162 k-points) and 7 s (80 k-points) on 4 vCPUs (AMD EPYC).", "HSE06 single point with band energies (6 atoms, 162 k-points, bands at 3 k-points): 15 s on 16 vCPUs (AMD EPYC).", "HSE06 single point (12 atoms, 12 k-points, cell with vacuum): 28 s on 16 vCPUs (AMD EPYC).", "Together these used 74 vCPU-minutes."]}}